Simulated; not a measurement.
{"formula": "CuSnAs", "space_group": "P3m1", "property": "optical response and colour of a metal", "method": {"name": "r²SCAN", "program": "dft", "known_error": "In our tests on 21 metals, its reflectance near 633 nm missed the measured one by 4 percentage points in the median, but by 19 to 28 in copper, TiN and AuAl₂, and in an earlier test by 38 in VN."}, "notes": ["The spectrum is that of independent particles, without local fields or spin–orbit coupling. The free electrons' damping isn't calculated, but taken as 0.1 eV. The transitions between bands are smeared by 0.1 eV, and their lifetimes, which would smooth peaks and dips, are left out.", "A reflectance is a flat surface's at normal incidence, and the colour is that of its mirror reflection in daylight. They and ε are means over polarisations. The film is free-standing and has that mean ε, and the sunlight is AM1.5G. The sphere is far smaller than the wavelength, and a value for a range is a mean over photon energy. The dip is the lowest clear local minimum from 390 to 750 nm, and its place is only rough.", "r²SCAN puts the filled d bands of Cu too high, so any transitions from them begin too low, in a true metal by some tenths of an eV. Local fields would change ε most for light polarised perpendicular to its layers.", "The lowest plasmon is taken as the first energy at which ε₁ rises through zero with an ε₂ under 2, or under 5 if that zero is sharp. The strongest peak of energy loss can lie far higher. Over 8 eV ε₁ often grazes zero, so the plasmon can be many eV wide, and another zero could have counted. Its energy hasn't been tested against measurement.", "The remaining notes are on the crystal's structure and ground state.", "r²SCAN puts grey tin, the reference for Sn, about 0.1 eV per atom too far below white tin, the metal (against the real difference in Mehl et al., arXiv:2010.07168). So a metal's formation energy can be about 0.1 eV too high for each Sn atom, as our fit to measured intermetallics also finds, with a wide scatter. That changes its energy above the hull only where elemental Sn is a competing phase."], "values": {"unscreened_plasma_energy_of_free_electrons_eV": 4.88, "least_unscreened_plasma_energy_over_polarisations_eV": 3.8, "polarisation_of_plasmon_and_onset": "across c", "lowest_plasmon_eV": 15.48, "interband_onset_eV": null, "reflectance_percent": {"450 nm": 62, "550 nm": 63, "633 nm": 66, "650 nm": 66}, "permittivity_at_633_nm": {"ε1": -4.4, "ε2": 39}, "dip_in_reflectance": {"wavelength_nm": 470, "reflectance_percent": 61}, "interband_ε2": {"0.5 eV": 15, "0.75 eV": 9.0, "1 eV": 4.6, "1.25 eV": 11, "1.5 eV": 39, "2 eV": 36, "3 eV": 21, "5 eV": 6.4}, "plasmonic_quality_−ε1/ε2_at_633_nm": 0.11, "colour_CIELAB": {"L*": 84, "a*": 1, "b*": 1, "C*": 1}, "sunlight_absorbed_by_an_opaque_piece_percent": 40, "daylight_through_a_10_nm_film_percent": 13, "width_of_hyperbolic_range_eV": 0.23, "absorption_of_a_small_sphere_in_water_um2_per_um3": {"400 to 700 nm": 9.5, "700 to 1350 nm": 3.5}, "mean_interband_ε2_from_800_to_2500_nm": 14}, "structure": {"cell": {"a": 4.047, "c": 4.443}, "sites": [["Cu", "1a", 0, 0, 0], ["Sn", "1b", "1/3", "2/3", 0.3425], ["As", "1c", "2/3", "1/3", 0.8859]], "relaxed_in": "r²SCAN", "starting_structure": "a calculated one from the Alexandria database"}, "ground_state": {"method": "r²SCAN", "program": "dft", "energy_above_hull_meV_per_atom": 153, "magnetic_order": "none"}, "notes_on_the_results": {"notes": ["The free electrons' plasma energy is 4.88 eV (5.3 across c and 3.8 along c). The plasmon is given for light polarised across c, where the crystal conducts best. That polarisation's ε₁ first rises through zero at 1.04 eV, but with an ε₂ of 6.8 that is too damped to count as a plasmon. The lowest zero that is sharp, or has little loss, is the plasmon at 15.48 eV.", "Up to 8 eV, the mean ε₂ of the transitions between bands has a local peak of 48 at 1.8 eV. For light polarised across c, the ε₂ of the transitions between bands is already over 1 at 0.3 eV, the lowest energy that is looked at, so no onset is given. A clear window, in which it stays under 1 just above the plasmon, is looked for only where the plasmon lies under 5 eV.", "At 633 nm, by axis, ε is 1.7 + 37i across c and −16 + 44i along c. Depending on the polarisation, it reflects 62% across c and 72% along c, a contrast of 10 points.", "Between 0.5 and 5 eV, a small sphere of it in water absorbs with its most prominent peak at 1.01 eV, where its cross-section for each volume is 10 μm² per μm³ and ε is −2.6 + 7.1i for the polarisation that absorbs most. By 5 eV that cross-section has risen further, to 81. The sphere's plasmon needs ε₁ near −3.5 and a small ε₂.", "From 0.72 eV to 0.95 eV the crystal is hyperbolic: ε₁ is negative for one polarisation and positive for another, and in both larger in size than ε₂. The loss matters least at 0.82 eV, where ε is −23 + 13i across c and 17 + 9.0i along c. Its lower end is set by the positive ε₁, and just beyond it ε is 9.4 + 9.5i along c. Its upper end is set by the negative ε₁, and just beyond it ε is −7.2 + 7.8i across c."]}, "run_times": {"this_property": ["r²SCAN single point with independent-particle optics (3 atoms, 1,080 k-points, 44 bands, k·p interpolation between the k-points): 40 s on 4 vCPUs (AMD EPYC)."]}}